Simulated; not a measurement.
{"title": "HCl breaking the Si–N back bond (to *N) of (*N)₂(*NH)Si(OH), on β-Si₃N₄(0001) with 6.0 OH and 6.0 NH per nm²", "sort": "cleavage of a back bond", "process": "chemical etching, by neutral molecules or atoms in a vacuum, with no ions, light or solvent", "equation": "(*N)₂(*NH)Si(OH) + HCl(g) → (*N)(*NH)SiCl(OH) + *NH", "notation": "A star marks an atom that is bound to the rest of the solid, a dot a dangling bond, and (g) one molecule or atom in the gas.", "surface": "β-Si₃N₄(0001) with 6.0 OH and 6.0 NH per nm².", "molecules": ["HCl, hydrogen chloride"], "series": [{"series": "A molecule breaks one of a surface atom's bonds (the proton's relay: none; the surface: β-Si₃N₄(0001) with 6.0 OH and 6.0 NH per nm²; the site: 1; the bond: to *N (a back bond); the atom's end groups: (OH); the atom's bonds to the solid: 3)", "what_changes": "the etchant", "here": "HCl"}, {"series": "A molecule breaks one of a surface atom's bonds (the etchant: HCl; the proton's relay: none; the surface: β-Si₃N₄(0001) with 6.0 OH and 6.0 NH per nm²; the site: 1; the atom's end groups: (OH); the atom's bonds to the solid: 3; the kind of bond: one to the solid)", "what_changes": "the bond", "here": "to *N (a back bond)"}, {"series": "A molecule breaks one of a surface atom's bonds (the etchant: HCl; the proton's relay: none; the surface: β-Si₃N₄(0001) with 6.0 OH and 6.0 NH per nm²; the site: 1; the bond: to *N (a back bond); the atom's bonds to the solid: 3)", "what_changes": "the atom's end groups", "here": "(OH)"}, {"series": "A molecule breaks one of a surface atom's bonds (the etchant: HCl; the proton's relay: none; the atom's end groups: (OH); the atom's bonds to the solid: 3; the kind of bond: one to the solid)", "what_changes": "the surface and its site, and where an atom has unlike bonds the one that breaks", "here": "β-Si₃N₄(0001) with 6.0 OH and 6.0 NH per nm²; site 1; (*N)₂(*NH)Si(OH); bond to *N (a back bond)"}], "method": {"slab": "The slab was cut from the bulk crystal, with five atomic planes. Its lowest layers are held at the bulk's places, and their cut bonds are capped with H. Its top was annealed with the learned potential PET-MAD-S 1.6, and r²SCAN+rVV10 then chose among several forms. For this record DFT relaxed all but the 60 held atoms of the slab's 150 (Si₄₅N₆₀H₃₆O₉), in a periodic cell of 13.16 by 13.16 Å at 120° (1.50 nm²) that is 25 Å high. The cell's sides and the held atoms' places were set beforehand, with our DFT code, another plane-wave PAW code.", "dft": "Plane-wave PAW DFT in VASP 6.6.1, with a cutoff of 500 eV, the Γ point alone, Gaussian smearing of 0.01 eV and a dipole correction. Each gas is one molecule in a box, at the same cutoff. The PAW datasets are VASP's Cl_h, H_GW, N_GW_new, O_GW_new and Si, whose projectors are applied in real space on slabs. Structures were converged on r²SCAN+rVV10's own forces, to 0.03 eV/Å unless a doubt says otherwise, by our optimiser, in which a learned potential only chooses the next point. A few later relaxations took BFGS steps instead. Each energy is then a single point from a fresh start, with its total moment held at a whole number. Where a closed shell on a slab had orbitals that polarise easily, or a narrow gap, a start with opposed moments was tried too, and a triplet if that won, if the gap was narrow or, in r²SCAN+rVV10, if one atom had filled and empty levels close together. A molecule with a small gap was tried at other total moments. Other methods began from r²SCAN+rVV10's moments, and on a slab kept an open shell's total. The lowest state is given, and that search can miss a lower one. The values in HSE06-D3(BJ), rev-vdW-DF2 and RPBE are such single points on r²SCAN+rVV10's structures, and not those methods' own minima or saddles. RPBE has no dispersion term, so can put a state that dispersion binds, as it does a large adsorbed molecule, far too high. Short launches in RPBE start each run, seed its spins, and print the charges of r²SCAN+rVV10's orbitals, which they then hold still. Their energies and forces, of which VASP can warn, aren't used. HSE06's exact exchange is on VASP's coarser grid (PRECFOCK = Fast), which by an estimate puts about 1% of such cases off by 0.02 to 0.05 eV, or over 10% of a small value.", "search": "Paths were searched with the potential PET-MAD (PET-MAD-S 1.6, learned from r²SCAN without spin), with D3(BJ) added. From 2 choices of reacting atoms it relaxed 154 poses with the bonds half made, tried to climb from 6 of them to saddles, and drove the bonds from 42 other starts, and found 20 paths, repeats included. One of the lowest paths was then tried in DFT. Each saddle has a negative curvature in DFT, and was followed down on both sides. A lower path, or another reaction altogether, may exist. Any barrier between the gas and the path's start wasn't searched for in DFT. Beside those counts, a second search from 22 new starts, with another learned potential, offered DFT no further path. The lowest product was also sought by a second search, from new starts. Adsorbed forms were then sought again, by 114 relaxations on PET-MAD, this time also keeping those in which a proton passes to a base. DFT relaxed 1 of the new forms. DFT also relaxed an adsorbed form that an earlier search had met on this surface, for this step or another. That didn't give this record's adsorbed state. ", "zero_point_terms": "They are harmonic, from the vibrations of 13 atoms at and around the reacting bonds, with all the others held. DFT's are from central differences of 0.03 Å, which soften the turning of an X–H, so that a free H₂'s or HF's reads up to about 200i cm⁻¹. "}, "known_errors": ["Where 17 saddles from the same search were set against experiments, mostly for small molecules on silicon and metals, r²SCAN+rVV10's energy from the gas was off by 0.38 eV on average (70% of their mean size), and too low in 16. Against seven measured activation energies of eliminations from silanes, halodisilanes and germanes in the gas, r²SCAN+rVV10 with zero-point terms was off by 0.18 eV on average (8%), and missed our mark on the changes between like reactions (0.28 eV off, or about 100% of their mean size). On those molecules ωB97M-V (7%) and CCSD(T) (5%) met our marks. The highest step of one atom's removal didn't predict the measured activation energies of eight whole etches of Si and SiO₂, and missed our mark. Three of those, all by halogens or their atoms, had a stage for which no path to a stable product was found, and the other five were off by 0.8 eV on average (about 80%). These checks, and any counts of repeated searches, are from calculations in our DFT code, another code. The quickest 26 of 28 steps that were searched afresh in both codes had the same sort of outcome, though in one a search found only a part of the path. Their r²SCAN+rVV10 barriers and other energies differed by a mean 0.018 eV (under 2%), and by at most 0.05 eV but for two reaction energies (0.13 and 0.28 eV), whose searches probably found different products. The other 2 weren't compared.", "In a random 44 steps with a whole barrier, a harder search from another seed moved that by a mean 0.04 eV (3%), and lowered no highest saddle by over 0.05 eV, but in two it found only a barrier 0.3 or 0.5 eV (5 or 48%) higher. Of eight with a partial or stray path, it lowered one by 1.05 eV (75% of those barriers' mean). Of 11 with no barrier, it gave a saddle in one. ", "Energies are electronic ones, extrapolated to no smearing, with no zero-point, thermal or entropy terms and no spin–orbit coupling. They hold for this slab and coverage, and the slab's size wasn't varied for this case.", "A lower adsorbed form may still lie nearby. "], "reacting_bonds": {"mechanism_searched": "The reacting Si atom gains Cl, and the N atom from which it parts gains H.", "site_and_mechanism": "directly", "bonds_to_form": ["Si85–Cl151", "N79–H152"], "bonds_to_break": ["Cl151–H152", "Si85–N79"]}, "outcome": "Two saddles were found on the path. On the way other bonds change, and later change back (in intermediate 1, N103–H136 and O133–H152 formed, and O133–H136 parted). A proton is held on the way by the surface's own N and O, so the surface helps this path as a base or a relay would. The proton goes by way of an OH on the reacting atom itself, while a neighbouring NH holds that OH's own proton. The first intermediate is only the adsorbed ion pair. ", "values": [{"quantity": "barrier", "definition": "The energy of saddle 2 less that of intermediate 1. It's the path's largest rise from a minimum to a later saddle. The barrier counts from intermediate 1, in which other bonds have already changed, and so is that of the way on from there. Each method takes its own largest such value, among the sound states that it calculated, so in RPBE it's from the path's start to saddle 2.", "eV": {"r²SCAN+rVV10": 2.16, "HSE06-D3(BJ)": 2.19, "rev-vdW-DF2": 2.08, "RPBE": 2.02}, "agreement": "The slab's 3 methods with dispersion span 0.11 eV, or 5% of r²SCAN+rVV10's value.", "zero_point_term_to_add_eV": {"r²SCAN+rVV10": 0.0}}, {"quantity": "saddle's energy from the gas", "definition": "The energy of saddle 2 less that of the reactants apart. It's negative where the saddle lies below the gas's level.", "eV": {"r²SCAN+rVV10": 1.6, "HSE06-D3(BJ)": 1.67, "rev-vdW-DF2": 1.61, "RPBE": 2.0}, "agreement": "The slab's 3 methods with dispersion agree on the sign, and span 0.07 eV, or 4% of r²SCAN+rVV10's value. RPBE, without dispersion, has the same sign as r²SCAN+rVV10.", "zero_point_term_to_add_eV": {"r²SCAN+rVV10": 0.14}}, {"quantity": "reverse barrier", "definition": "The energy of saddle 2 less that of the path's end. It's the largest such rise on the way back from the path's end.", "eV": {"r²SCAN+rVV10": 1.18, "HSE06-D3(BJ)": 1.16, "rev-vdW-DF2": 1.12, "RPBE": 1.17}, "agreement": "The slab's 3 methods with dispersion span 0.06 eV, or 5% of r²SCAN+rVV10's value.", "zero_point_term_to_add_eV": {"r²SCAN+rVV10": 0.0}}, {"quantity": "largest rise", "definition": "Each method's own largest rise from one state to a later one, between the reactants and the products, among the states that it calculated. In r²SCAN+rVV10 it's from intermediate 1 to saddle 2.", "eV": {"r²SCAN+rVV10": 2.16, "HSE06-D3(BJ)": 2.19, "rev-vdW-DF2": 2.08, "RPBE": 2.02}, "agreement": "The slab's 3 methods with dispersion span 0.11 eV, or 5% of r²SCAN+rVV10's value.", "zero_point_term_to_add_eV": {"r²SCAN+rVV10": 0.0}}, {"quantity": "adsorption energy", "definition": "The energy of intermediate 1 less that of the reactants apart. It's negative where the gas binds, and includes a proton's move to a base. Only places near the reacting sites were searched.", "eV": {"r²SCAN+rVV10": -0.56, "HSE06-D3(BJ)": -0.52, "rev-vdW-DF2": -0.47, "RPBE": 0.02}, "agreement": "The slab's 3 methods with dispersion agree on the sign, and span 0.09 eV, or 16% of r²SCAN+rVV10's value.", "zero_point_term_to_add_eV": {"r²SCAN+rVV10": 0.13}}, {"quantity": "reaction energy", "definition": "The energy of the path's end less that of the reactants apart. It's negative where the step releases energy. The product is the minimum in which this path ends, and may not be the lowest.", "eV": {"r²SCAN+rVV10": 0.42, "HSE06-D3(BJ)": 0.5, "rev-vdW-DF2": 0.49, "RPBE": 0.83}, "agreement": "The slab's 3 methods with dispersion agree on the sign, and span 0.08 eV, or 19% of r²SCAN+rVV10's value. RPBE, without dispersion, has the same sign as r²SCAN+rVV10.", "zero_point_term_to_add_eV": {"r²SCAN+rVV10": 0.13}}, {"quantity": "reaction energy to the lowest product found", "definition": "The same equation's energy, to the lowest product found, which was built from another halogen's product of this step, and relaxed by DFT. No path to that product is given. This case's series take this value. Its route or site: directly. In it N79 is bonded to H152, Si43 and Si67; Si85 is bonded to O133, N99, N94 and Cl151; Cl151 is bonded to Si85; H152 is bonded to N79.", "eV": {"r²SCAN+rVV10": 0.25, "HSE06-D3(BJ)": 0.32, "rev-vdW-DF2": 0.31, "RPBE": 0.66}, "agreement": "The slab's 3 methods with dispersion agree on the sign, and span 0.07 eV, or 28% of r²SCAN+rVV10's value. RPBE, without dispersion, has the same sign as r²SCAN+rVV10."}], "rate_constants": {"about": "log₁₀ of rates in s⁻¹ over one saddle at one site, by harmonic transition-state theory. Each takes its method's energies, and r²SCAN+rVV10's quantum vibrations of the atoms that the zero-point terms cover, with those under 50 cm⁻¹ raised to that. The spread is that of the methods with dispersion. It isn't the whole error, since tunnelling, other paths, anharmonic motion and the other atoms' entropy are left out. None is given where a barrier is too low for the theory, or from a molecule that the method binds by under 3kT. They haven't been checked against measurements, and aren't rates of growth or etching.", "tables": [{"of": "From the gas over saddle 2. It's for a free site and an ideal gas at 1 Torr, and holds while adsorbed molecules mostly desorb again. None is given where they would mostly fill the site.", "rates": [{"celsius": 25, "log10_per_second": {"r²SCAN+rVV10": -26.8, "HSE06-D3(BJ)": -28.0, "rev-vdW-DF2": -27.0, "RPBE": -33.6}, "spread_in_decades": 1.2}, {"celsius": 250, "log10_per_second": {"r²SCAN+rVV10": -14.3, "HSE06-D3(BJ)": -15.0, "rev-vdW-DF2": -14.4, "RPBE": -18.2}, "spread_in_decades": 0.7}, {"celsius": 600, "log10_per_second": {"r²SCAN+rVV10": -7.6, "HSE06-D3(BJ)": -8.0, "rev-vdW-DF2": -7.7, "RPBE": -9.9}, "spread_in_decades": 0.4}]}, {"of": "From intermediate 1 over saddle 2.", "rates": [{"celsius": 25, "log10_per_second": {"r²SCAN+rVV10": -23.9, "HSE06-D3(BJ)": -24.4, "rev-vdW-DF2": -22.6, "RPBE": null}, "spread_in_decades": 1.8}, {"celsius": 250, "log10_per_second": {"r²SCAN+rVV10": -8.1, "HSE06-D3(BJ)": -8.4, "rev-vdW-DF2": -7.3, "RPBE": null}, "spread_in_decades": 1.1}, {"celsius": 600, "log10_per_second": {"r²SCAN+rVV10": 0.3, "HSE06-D3(BJ)": 0.1, "rev-vdW-DF2": 0.7, "RPBE": null}, "spread_in_decades": 0.6}]}, {"of": "Backwards from the path's end over saddle 2.", "rates": [{"celsius": 25, "log10_per_second": {"r²SCAN+rVV10": -7.5, "HSE06-D3(BJ)": -7.2, "rev-vdW-DF2": -6.4, "RPBE": -7.2}, "spread_in_decades": 1.1}, {"celsius": 250, "log10_per_second": {"r²SCAN+rVV10": 1.2, "HSE06-D3(BJ)": 1.4, "rev-vdW-DF2": 1.8, "RPBE": 1.3}, "spread_in_decades": 0.6}, {"celsius": 600, "log10_per_second": {"r²SCAN+rVV10": 5.8, "HSE06-D3(BJ)": 5.9, "rev-vdW-DF2": 6.1, "RPBE": 5.9}, "spread_in_decades": 0.3}]}]}, "notes": ["Where two minima follow each other on the path, the saddle between them wasn't located. They can differ in conformation or in bonding.", "No saddle was located between intermediate 1 and intermediate 2. But a chain of 14 DFT points joins them, in steps of at most 0.45 Å for an atom and 0.15 Å for a bond, and in r²SCAN+rVV10 its top lies at -0.45 eV, against +1.60 eV for saddle 2."], "states": {"about": "All of these are r²SCAN+rVV10's, unless a key names another method. An atom's number is its place in the cell, and a bonded neighbour is any atom within about 1.3 times the sum of the covalent radii, which at a saddle can be a mere contact. Energies count from the surface before the step, with any arriving gas far away. An imaginary wavenumber is from DFT's curvature along a direction that the optimiser's model gave, so its size is roughly a lower limit. Stiff vibrations are the harmonic ones above 1300 cm⁻¹, of the atoms around the reacting bonds alone. A slab's gap and edges are those of the whole thin slab at its k-points, surface states and underside included, so they aren't the material's own. Where a molecule has no bound empty level, its LUMO is a state of its box. The dipole is the whole cell's, and is positive where its positive end is on top. Bader's charges are from VASP's smooth valence density, in basins that critic2 found, and in tests lay up to 0.23 e from those of our DFT code (about 6% of Si's, and 10% of H's). ", "in_order": [{"state": "the surface before the step", "is": "a minimum", "lengths_Å": {"Si85–N79": 1.74}, "stiff_vibrations_per_cm": [3404, 3405, 3609], "bonded_neighbours_Å": {"N79": "Si67 1.73, Si43 1.73, Si85 1.74", "Si85": "O133 1.63, N99 1.72, N94 1.72, N79 1.74"}, "bader_charges_e": {"N79": -2.33, "Si85": 3.13}, "gap_eV": {"r²SCAN+rVV10": 4.63, "HSE06-D3(BJ)": 5.02}, "band_edges_from_the_vacuum_eV": {"r²SCAN+rVV10": {"highest_filled": -6.62, "lowest_empty": -1.99}, "HSE06-D3(BJ)": {"highest_filled": -7.26, "lowest_empty": -2.24}}, "dipole_e_Å": -1.22}, {"state": "the arriving gas", "is": "a molecule of HCl", "lengths_Å": {"Cl151–H152": 1.28}, "stiff_vibrations_per_cm": [2979], "bonded_neighbours_Å": {"Cl151": "H152 1.28", "H152": "Cl151 1.28"}, "bader_charges_e": {"Cl151": -0.3, "H152": 0.3}, "homo_lumo_gap_eV": {"r²SCAN+rVV10": 7.79, "HSE06-D3(BJ)": 8.3}}, {"state": "the path's start", "is": "a minimum", "energy_eV": -0.36, "lengths_Å": {"Si85–Cl151": 3.96, "N79–H152": 4.15, "Cl151–H152": 1.33, "Si85–N79": 1.73}, "stiff_vibrations_per_cm": [2320, 3208, 3368, 3487], "bonded_neighbours_Å": {"N79": "Si67 1.73, Si43 1.73, Si85 1.73", "Si85": "O133 1.66, N99 1.69, N94 1.71, N79 1.73", "Cl151": "H152 1.33", "H152": "Cl151 1.33"}, "bader_charges_e": {"N79": -2.33, "Si85": 3.13, "Cl151": -0.43, "H152": 0.41, "sum over the atoms from the gas": -0.02}, "gap_eV": {"r²SCAN+rVV10": 4.63, "HSE06-D3(BJ)": 5.02}, "dipole_e_Å": -1.26}, {"state": "saddle 1", "is": "a saddle", "energy_eV": -0.29, "lengths_Å": {"Si85–Cl151": 3.9, "N79–H152": 3.59, "Cl151–H152": 1.65, "Si85–N79": 1.73}, "angles_deg": {"H152–Cl151–Si85": 21, "N79–Si85–Cl151": 119, "Cl151–H152–N79": 140, "Si85–N79–H152": 37}, "imaginary_wavenumber_per_cm": 288, "stiff_vibrations_per_cm": [1355, 1636, 1797, 3287, 3511], "bonded_neighbours_Å": {"N79": "Si67 1.73, Si85 1.73, Si43 1.74", "Si85": "N99 1.68, N94 1.71, N79 1.73, O133 1.69", "Cl151": "H152 1.65", "H152": "O133 1.13, Cl151 1.65"}, "bader_charges_e": {"N79": -2.32, "Si85": 3.13, "Cl151": -0.66, "H152": 0.59, "sum over the atoms from the gas": -0.07}, "gap_eV": {"r²SCAN+rVV10": 4.62, "HSE06-D3(BJ)": 5.01}, "dipole_e_Å": -1.43, "other_bonds_since_the_reactants": "O133–H152 formed"}, {"state": "intermediate 1", "is": "a minimum", "energy_eV": -0.56, "lengths_Å": {"Si85–Cl151": 3.89, "N79–H152": 3.47, "Cl151–H152": 1.96, "Si85–N79": 1.75}, "stiff_vibrations_per_cm": [1585, 2973, 3141, 3209, 3512], "bonded_neighbours_Å": {"N79": "Si67 1.71, Si43 1.74, Si85 1.75", "Si85": "O133 1.63, N99 1.69, N94 1.71, N79 1.75", "Cl151": "none", "H152": "O133 1.00"}, "bader_charges_e": {"N79": -2.32, "Si85": 3.14, "Cl151": -0.73, "H152": 0.68, "sum over the atoms from the gas": -0.05}, "gap_eV": {"r²SCAN+rVV10": 4.62, "HSE06-D3(BJ)": 5.0}, "dipole_e_Å": -1.57, "other_bonds_since_the_reactants": "N103–H136 and O133–H152 formed, and O133–H136 parted"}, {"state": "intermediate 2", "is": "a minimum", "energy_eV": -0.52, "lengths_Å": {"Si85–Cl151": 3.96, "N79–H152": 3.49, "Cl151–H152": 1.98, "Si85–N79": 1.75}, "other_bonds_since_the_reactants": "N103–H136 and O133–H152 formed, and O133–H136 parted"}, {"state": "saddle 2", "is": "a saddle", "energy_eV": 1.6, "lengths_Å": {"Si85–Cl151": 2.06, "N79–H152": 1.78, "Cl151–H152": 3.69, "Si85–N79": 2.93}, "angles_deg": {"H152–Cl151–Si85": 24, "N79–Si85–Cl151": 158, "Cl151–H152–N79": 124, "Si85–N79–H152": 42}, "imaginary_wavenumber_per_cm": 219, "stiff_vibrations_per_cm": [1376, 1588, 3063, 3145, 3266, 3411], "bonded_neighbours_Å": {"N79": "Si67 1.63, Si43 1.66", "Si85": "O133 1.63, N94 1.71, N99 1.73, Cl151 2.06", "Cl151": "Si85 2.06", "H152": "O133 1.00"}, "bader_charges_e": {"N79": -2.22, "Si85": 3.09, "Cl151": -0.76, "H152": 0.65, "sum over the atoms from the gas": -0.12}, "gap_eV": {"r²SCAN+rVV10": 4.49, "HSE06-D3(BJ)": 4.88}, "dipole_e_Å": -0.99, "other_bonds_since_the_reactants": "N103–H136 and O133–H152 formed, and O133–H136 parted"}, {"state": "the path's end", "is": "a minimum", "energy_eV": 0.42, "lengths_Å": {"Si85–Cl151": 2.06, "N79–H152": 1.02, "Cl151–H152": 4.45, "Si85–N79": 3.04}, "stiff_vibrations_per_cm": [3314, 3405, 3411, 3449], "bonded_neighbours_Å": {"N79": "H152 1.02, Si43 1.70, Si67 1.71", "Si85": "O133 1.61, N94 1.73, N99 1.73, Cl151 2.06", "Cl151": "Si85 2.06", "H152": "N79 1.02"}, "bader_charges_e": {"N79": -2.03, "Si85": 3.09, "Cl151": -0.76, "H152": 0.46, "sum over the atoms from the gas": -0.3}, "gap_eV": {"r²SCAN+rVV10": 4.65, "HSE06-D3(BJ)": 5.03}, "dipole_e_Å": -1.15}]}, "structures": {"about": "Positions in Å of the reacting groups and the atoms that hold them, with the vacuum along +z. The minima and saddles are r²SCAN+rVV10's. The slab is periodic in its plane, so two bonded atoms may be printed a cell apart.", "the path's start": "Si43 1.50 2.21 10.09; Si67 2.68 -0.20 11.55; N79 1.96 1.38 11.54; Si85 1.53 2.23 12.99; N94 2.20 3.80 13.15; N99 -0.15 2.40 12.94; O133 2.04 1.32 14.28; Cl151 -0.01 0.98 16.42; H152 0.97 1.24 15.57", "saddle 1": "Si43 1.50 2.21 10.09; Si67 2.69 -0.19 11.53; N79 1.96 1.37 11.54; Si85 1.51 2.23 12.97; N94 2.19 3.78 13.18; N99 -0.16 2.41 12.92; O133 1.94 1.18 14.22; Cl151 0.03 0.23 15.98; H152 1.17 0.95 15.02", "saddle 2": "Si43 1.52 2.17 10.16; Si67 2.69 -0.16 11.45; N79 1.97 1.31 11.50; Si85 1.20 2.64 13.99; N94 2.12 3.94 13.35; N99 -0.29 2.52 13.12; O133 2.19 1.35 14.12; Cl151 0.57 2.84 15.94; H152 2.54 1.38 13.18", "the path's end": "Si43 1.50 2.21 10.09; Si67 2.70 -0.24 11.53; N79 2.01 1.32 11.44; Si85 1.17 2.62 14.06; N94 2.11 3.90 13.37; N99 -0.28 2.51 13.12; O133 2.08 1.30 14.28; Cl151 0.47 2.98 15.96; H152 2.45 1.93 12.12"}, "notes_on_the_results": {"doubts": ["The crystal's own narrow channels run straight through the slab, to its held back. Its lowest empty level lies at its back."]}, "run_times": ["search for the lowest product with the learned potential PET-MAD and D3(BJ) (152 atoms): 1,143 s on 16 vCPUs (AMD EPYC).", "search for the step's paths with the learned potential PET-MAD and D3(BJ) (152 atoms): 17,935 s on 16 vCPUs (AMD EPYC).", "starts for a second search with the learned potential PET-MAD and D3(BJ) (152 atoms): 371 s on 8 vCPUs (AMD EPYC).", "searches for saddles and their ends with a learned potential, and not DFT (152 atoms): 147 s on one shared H100.", "first guesses at the step's saddles with the learned potential PET-MAD and D3(BJ) (152 atoms): 411 s on 16 vCPUs (AMD EPYC).", "relaxations with a learned potential, and not DFT (152 atoms): 59 s on one shared H100.", "checks of the proposed structures with the learned potential PET-MAD and D3(BJ) (152 atoms): 29 s on 8 vCPUs (AMD EPYC).", "search for adsorbed complexes with the learned potential PET-MAD and D3(BJ), 2 runs (152 atoms): 529 to 619 s each on 16 vCPUs (AMD EPYC).", "single points of a molecule or a capped cluster in HSE06-D3(BJ), ωB97M-V, r²SCAN+rVV10, in a triple-zeta basis, in PySCF (2 atoms): 6 s on 8 vCPUs (AMD EPYC).", "CCSD(T) of a molecule or a capped cluster in a triple-zeta basis, with MP2 in a quadruple-zeta one, in PySCF (2 atoms): 8 s on 8 vCPUs (AMD EPYC)."]}